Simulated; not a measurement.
{"formula": "Sr2Ir2Al3", "space_group": "C2/m", "property": "Bader charges", "method": {"name": "r²SCAN, with Bader's analysis of the density", "program": "our DFT code", "known_error": "In our tests on over 100 crystals, our DFT code's and VASP's mean charges of an element differed by 0.01 e in the median, and by about 0.3 e at most, in perchlorates, where our DFT code's match a calculation with all the electrons."}, "notes": ["Sites are numbered by element in the order of the structure's list, and are given only where an element's atoms differ by 0.05 e or more.", "A Bader charge is not an oxidation state: in a salt it's usually smaller, and in an alloy it also counts how the atoms share the space.", "Our own script averages the atoms' charges, and gives any maximum of the density on a bond between two like atoms of a non-metal or metalloid to those atoms.", "Electrons between the atoms, as in an electride, count as an atom's unless the density has a maximum there.", "The values leave out spin–orbit coupling."], "structure": {"cell": {"a": 11.464, "b": 4.088, "c": 7.539, "beta": 120.26}, "sites": [["Sr", "4i", 0.3608, 0, 0.233], ["Ir", "4i", 0.3749, 0, 0.79], ["Al", "2a", 0, 0, 0], ["Al", "4i", 0.1615, 0, 0.4319]], "relaxed_in": "r²SCAN", "starting_structure": "a calculated one from the Alexandria database"}, "values": {"mean_charges_e": {"Sr": 1.31, "Ir": -3.46, "Al": 1.43}, "charges_of_unlike_sites_e": {"Al1": 1.58, "Al2": 1.35}, "mean_basin_volumes_Å3": {"Sr": 20.0, "Ir": 37.8, "Al": 12.4}}, "ground_state": {"method": "r²SCAN", "program": "our DFT code", "energy_above_hull_meV_per_atom": 21, "magnetic_order": "none"}, "run_times": {"this_property": ["Our DFT code, r²SCAN single point with Bader charges (7 atoms, 672 k-points): 10 s on 16 vCPUs (AMD EPYC)."]}}